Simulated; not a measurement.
{"formula": "NaTl2GaI4", "space_group": "P2/m", "property": "orbital make-up of the electronic states", "method": {"name": "r²SCAN+rVV10, with Löwdin's projections of the states", "program": "our DFT code", "known_error": "In our tests on 61 crystals, our DFT code and VASP agreed within 0.05 eV on a centre and 1 point on a share nine times in ten, but another choice of orbitals often changes a share by 10 to 60% of itself, and typically moves a centre by 0.1 eV, or by 0.3 for an early metal's d and 0.7 for a metal's p."}, "notes": ["Our DFT code projects the states on free atoms' orbitals, made orthogonal by Löwdin's method, and our own script averages over energy, so counts and shares are approximate.", "A shell's centre is the mean energy of the middle 80% of its filled states, over all its element's atoms, and its marks are the means around their 10% and 90% points. Its count includes its share of the bonds, so a formally empty shell has one too.", "Energies are from the valence-band top, and states are counted down to −17 eV. A shell may have gaps between its marks, so its centre is a mean and needn't be a level. Weight in a distant band can pull a mark far out, and the centre too.", "The shares of the highest filled and the lowest empty state are means over any states that are degenerate with them. Those within 0.3 eV can differ, since a flatter band nearby can outweigh that state.", "The rest of the states lies in shells that aren't named, such as most elements' outer s, or in no orbital, as between the atoms. Most metals' empty p shells aren't projected on, so their neighbours' counts and shares take in part of that weight.", "These states are calculated without spin–orbit coupling, which would split I 5p and Tl 6p.", "The remaining notes are on the crystal's structure and ground state.", "Without spin–orbit coupling, the gap in r²SCAN+rVV10 of a halide of Tl or Pb is typically about 10% too narrow.", "With spin–orbit coupling a gap in r²SCAN+rVV10 is usually too narrow, so it needn't be nearer the real one than the gap without."], "values": {"filled_shells": {"Tl 6s": {"electrons_per_atom": 2.0, "centre_eV": -4.77, "lower_mark_eV": -5.7, "upper_mark_eV": -1.3}, "Tl 6p": {"electrons_per_atom": 1.0, "centre_eV": null, "lower_mark_eV": null, "upper_mark_eV": -1.7}, "Ga 4s": {"electrons_per_atom": 2.0, "centre_eV": -3.72, "lower_mark_eV": -5.5, "upper_mark_eV": -0.6}, "Ga 4p": {"electrons_per_atom": 1.1, "centre_eV": null, "lower_mark_eV": null, "upper_mark_eV": -1.8}, "I 5p": {"electrons_per_atom": 5.3, "centre_eV": -2.33, "lower_mark_eV": -4.1, "upper_mark_eV": -1.2}}, "shares_within_0.3_eV_of_the_valence_band_top_percent": {"I 5p": 56, "Ga 4s": 26, "Tl 6s": 13, "Tl 6p": 3, "Ga 4p": 1, "the rest": 1}, "shares_within_0.3_eV_of_the_conduction_band_bottom_percent": {"Tl 6p": 51, "Ga 4p": 29, "I 5p": 5, "the rest": 15}, "shares_of_the_highest_filled_state_percent": {"I 5p": 58, "Ga 4s": 26, "Tl 6s": 14, "the rest": 1}, "shares_of_the_lowest_empty_state_percent": {"Tl 6p": 52, "Ga 4p": 30, "I 5p": 2, "the rest": 16}}, "structure": {"cell": {"a": 8.147, "b": 4.688, "c": 8.349, "beta": 108.86}, "sites": [["Na", "1a", 0, 0, 0], ["Tl", "1f", 0, 0.5, 0.5], ["Tl", "1g", 0.5, 0, 0.5], ["Ga", "1e", 0.5, 0.5, 0], ["I", "2m", 0.2538, 0, 0.7726], ["I", "2n", 0.2382, 0.5, 0.2252]], "relaxed_in": "r²SCAN+rVV10", "starting_structure": "a calculated one from the Alexandria database"}, "ground_state": {"method": "r²SCAN+rVV10", "program": "our DFT code", "energy_above_hull_meV_per_atom": 60, "magnetic_order": "none"}, "notes_on_the_results": {"notes": ["Part of Tl 6p lies far down, among the s bands, which pull its lower mark down to −12.6 eV, and can pull its centre too, which comes out at −4.15 eV, so neither is given as a value.", "Part of Ga 4p lies far down, among the s bands, which pull its lower mark down to −12.6 eV, and can pull its centre too, which comes out at −4.01 eV, so neither is given as a value."]}, "run_times": {"this_property": ["Our DFT code, r²SCAN+rVV10 single point with density of states (8 atoms, 96 k-points, 672-point k-mesh for the density of states): 39 s on 16 vCPUs (Intel Xeon)."]}}